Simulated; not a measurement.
{"formula": "Cs2Pt3S4", "space_group": "Fmmm", "property": "infrared spectrum", "method": {"name": "r²SCAN+rVV10, from the harmonic vibrations at Γ and the Born charges, with the response to a field in r²SCAN", "program": "dft", "known_error": "In our tests of r²SCAN on 200 measured infrared and Raman lines of 41 crystals, half of the frequencies were within 1.6% and nine in ten within 7%, soft ones worst, but no intensity was compared with a measurement."}, "notes": ["Only a few kinds of bond are examined in naming a mode's motion, so it may also stretch others.", "The lines are at their harmonic, transverse frequencies. Stability away from Γ wasn't calculated. Intensities are areas, averaged over directions and for a mole of the formula as it's written. A relative one has the largest as 100, and is null where symmetry forbids the line. Brackets give the direction of the field that is absorbed. Only the main shares of the kinetic energy are given.", "The values leave out spin–orbit coupling.", "The remaining notes are on the crystal's structure and ground state.", "The gap in r²SCAN+rVV10 is typically 20 to 30% too narrow, by our tests."], "caution": "Some of these results are doubtful; see the notes after them.", "values": {"infrared_active_lines": 13, "strongest_line_cm-1": 283, "its_intensity_km_per_mol": 157, "total_intensity_km_per_mol": 521, "highest_polar_longitudinal_frequency_cm-1": 316, "lines": [{"frequency_cm-1": 53, "symmetry": "B3g", "relative_intensity": null, "raman_active": true, "kinetic_energy": "Cs 100%"}, {"frequency_cm-1": 59, "symmetry": "B3u (∥ a)", "relative_intensity": 23, "raman_active": false, "kinetic_energy": "Cs 72%, Pt 24%"}, {"frequency_cm-1": 60, "symmetry": "B1u (∥ c)", "relative_intensity": 23, "raman_active": false, "kinetic_energy": "Cs 72%, Pt 24%"}, {"frequency_cm-1": 65, "symmetry": "B2g", "relative_intensity": null, "raman_active": true, "kinetic_energy": "Cs 100%"}, {"frequency_cm-1": 68, "symmetry": "B2u (∥ b)", "relative_intensity": 29, "raman_active": false, "kinetic_energy": "Cs 73%, Pt 23%"}, {"frequency_cm-1": 69, "symmetry": "B3u (∥ a)", "relative_intensity": 0, "raman_active": false, "kinetic_energy": "Pt 99%"}, {"frequency_cm-1": 70, "symmetry": "Ag", "relative_intensity": null, "raman_active": true, "kinetic_energy": "Cs 100%"}, {"frequency_cm-1": 106, "symmetry": "B1u (∥ c)", "relative_intensity": 0, "raman_active": false, "kinetic_energy": "Pt 86%"}, {"frequency_cm-1": 108, "symmetry": "Au", "relative_intensity": null, "raman_active": false, "kinetic_energy": "Pt 87%"}, {"frequency_cm-1": 121, "symmetry": "B3u (∥ a)", "relative_intensity": 0, "raman_active": false, "kinetic_energy": "Pt 90%"}, {"frequency_cm-1": 123, "symmetry": "B2u (∥ b)", "relative_intensity": 0, "raman_active": false, "kinetic_energy": "Pt 90%"}, {"frequency_cm-1": 178, "symmetry": "B2u (∥ b)", "relative_intensity": 0, "raman_active": false, "kinetic_energy": "Pt 87%"}, {"frequency_cm-1": 259, "symmetry": "B1u (∥ c)", "relative_intensity": 24, "raman_active": false, "kinetic_energy": "S 84%, Pt 16%", "motion": "stretches Pt–S"}, {"frequency_cm-1": 261, "symmetry": "Au", "relative_intensity": null, "raman_active": false, "kinetic_energy": "S 87%", "motion": "stretches Pt–S"}, {"frequency_cm-1": 266, "symmetry": "B1u (∥ c)", "relative_intensity": 40, "raman_active": false, "kinetic_energy": "S 85%", "motion": "stretches Pt–S"}, {"frequency_cm-1": 269, "symmetry": "B2g", "relative_intensity": null, "raman_active": true, "kinetic_energy": "S 100%", "motion": "stretches Pt–S"}, {"frequency_cm-1": 270, "symmetry": "B3g", "relative_intensity": null, "raman_active": true, "kinetic_energy": "S 100%", "motion": "stretches Pt–S"}, {"frequency_cm-1": 283, "symmetry": "B2u (∥ b)", "relative_intensity": 100, "raman_active": false, "kinetic_energy": "S 73%, Pt 27%", "motion": "stretches Pt–S"}, {"frequency_cm-1": 284, "symmetry": "B3u (∥ a)", "relative_intensity": 88, "raman_active": false, "kinetic_energy": "S 72%, Pt 28%", "motion": "stretches Pt–S"}, {"frequency_cm-1": 300, "symmetry": "B1g", "relative_intensity": null, "raman_active": true, "kinetic_energy": "S 100%", "motion": "stretches Pt–S"}, {"frequency_cm-1": 302, "symmetry": "Ag", "relative_intensity": null, "raman_active": true, "kinetic_energy": "S 100%", "motion": "stretches Pt–S"}, {"frequency_cm-1": 316, "symmetry": "B2u (∥ b)", "relative_intensity": 2, "raman_active": false, "kinetic_energy": "S 87%", "motion": "stretches Pt–S"}, {"frequency_cm-1": 320, "symmetry": "B3g", "relative_intensity": null, "raman_active": true, "kinetic_energy": "S 100%", "motion": "stretches Pt–S"}, {"frequency_cm-1": 392, "symmetry": "Ag", "relative_intensity": null, "raman_active": true, "kinetic_energy": "S 100%", "motion": "stretches Pt–S"}]}, "structure": {"cell": {"a": 6.414, "b": 10.937, "c": 13.447}, "sites": [["Cs", "8i", 0, 0, 0.3444], ["Pt", "4a", 0, 0, 0], ["Pt", "8e", 0.25, 0.25, 0], ["S", "16m", 0, 0.168, 0.1098]], "relaxed_in": "r²SCAN+rVV10", "starting_structure": "a measured one from the Crystallography Open Database"}, "ground_state": {"method": "r²SCAN+rVV10", "program": "dft", "energy_above_hull_meV_per_atom": 0, "magnetic_order": "none"}, "notes_on_the_results": {"notes": ["By symmetry, the optical modes are 3Ag + B1g + 2B2g + 3B3g, seen in Raman spectra alone; 4B1u + 5B2u + 4B3u, seen in infrared spectra alone; and 2Au, seen in neither.", "The second strongest line, at 284 cm⁻¹, is 88% as strong as the strongest, so a small error could make them change places.", "The Born charges, as means over directions and each element's atoms, are 1.48 for Cs, 0.37 for Pt and −1.01 for S. A line's dipole needn't follow from the mean Born charges, since their principal values run from −0.78 to 1.57 for Pt.", "The remaining notes are on the crystal's structure and ground state.", "Learned potentials relaxed some other structures of this formula and put them higher, and DFT didn't calculate them, so one may still be lower."]}, "run_times": {"this_property": ["r²SCAN+rVV10 finite-difference Γ-point phonons with their ground state (9 atoms, 60 k-points): 35 s on 16 vCPUs (AMD EPYC).", "r²SCAN DFPT permittivity and Born charges with their ground state (9 atoms, 60 k-points, further k-points of its own for the field's response): 14 s on 16 vCPUs (AMD EPYC).", "Together these used 13 vCPU-minutes."]}}